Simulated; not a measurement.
{"formula": "RbK3Tl4Cl8", "space_group": "R-3m", "property": "effective masses", "method": {"name": "r²SCAN+rVV10 without spin–orbit coupling or phonons, as the bare bands' conductivity masses, averaged over each edge's carriers at 300 K", "program": "The DFT code and BoltzTraP2 26.3.1", "known_error": "Without spin–orbit coupling, masses in compounds of Tl, Pb, Bi, Po or At can be far off, and in our tests on two lead chalcogenides were about four times the measured ones or more."}, "notes": ["A carrier's mass is the harmonic mean over directions.", "The distance to the next band is the least at one k-point, among the states within 0.1 eV of the edge.", "Spin–orbit coupling on its heavy atoms can change the masses markedly.", "The calculated cell is nearly 4 copies of a smaller one. That folds the bands, so the next band can be the same one, brought from another wavevector.", "The remaining notes are on the crystal's structure and ground state.", "Without spin–orbit coupling, the gap in r²SCAN+rVV10 of a halide of Tl or Pb is typically about 10% too narrow.", "With spin–orbit coupling a gap in r²SCAN+rVV10 is usually too narrow, so it needn't be nearer the real one than the gap without."], "structure": {"cell": {"a": 8.935, "c": 22.15}, "sites": [["Rb", "3a", 0, 0, 0], ["K", "9e", 0.5, 0, 0], ["Tl", "3b", 0, 0, 0.5], ["Tl", "9d", 0.5, 0, 0.5], ["Cl", "6c", 0, 0, 0.2534], ["Cl", "18h", 0.1636, 0.8364, 0.5853]], "relaxed_in": "r²SCAN+rVV10", "starting_structure": "a calculated one from the Alexandria database"}, "values": {"electron_mass_mₑ": 0.51, "electron_masses_by_direction_mₑ": {"in the ab plane": 0.45, "along c": 0.67}, "electron_density_of_states_mass_mₑ": 0.5, "effective_density_of_conduction_states_at_300_K_per_cm3": 8.9e+18, "distance_to_the_next_conduction_band_eV": 0.24, "hole_mass_mₑ": 3.0, "hole_masses_by_direction_mₑ": {"in the ab plane": 3.7, "along c": 2.1}, "hole_density_of_states_mass_mₑ": 3.2, "effective_density_of_valence_states_at_300_K_per_cm3": 1.5e+20, "distance_to_the_next_valence_band_eV": 0.21}, "ground_state": {"method": "r²SCAN+rVV10", "program": "dft", "energy_above_hull_meV_per_atom": 24, "magnetic_order": "none"}, "run_times": {"this_property": ["r²SCAN+rVV10 single point with band energies, 5 runs (16 atoms, 25 k-points): from 15 s (bands at 19 k-points) to 28 s (bands at 320 k-points) on 16 vCPUs (Intel Xeon), summing to 1.8 min.", "BoltzTraP2, band interpolation and Boltzmann transport (16 atoms, 8 bands, 240 irreducible k-points): 3 s on 4 vCPUs (AMD EPYC).", "Together these used 28 vCPU-minutes."]}}